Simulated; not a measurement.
{"property": "core-level binding energies and their shifts (XPS)", "surface": "α-cristobalite SiO₂(101) with 4.9 single silanols per nm²", "species": "AlH3(NEtMe2) ((ethyldimethylamine)trihydridoaluminium), adsorbed whole. Its Al is bonded to 1 O of the surface.", "structure_from": "r²SCAN+rVV10 in our DFT code relaxed it, after a search with a learned potential. It's the lowest structure found in which the adsorbate stays whole, and its reactions, which may lead lower, weren't searched for. In that functional it lies at -0.84 eV from the clean slab and the free adsorbate.", "series": ["Core levels after adsorption of compounds of Al on α-cristobalite SiO₂(101) with 4.9 single silanols per nm², changing the ligands", "Core levels after adsorption of AlH3(NEtMe2) on the metals, nitrides and oxides that meet in selective deposition, changing the surface"], "slab": "The slab was cut from the bulk crystal, with two sheets of tetrahedra. Its lowest layers are held at the bulk's places, and their cut bonds are capped with H. Its top was annealed with the learned potential PET-MAD-S 1.6, and r²SCAN+rVV10 then chose among several forms. Here its cell has 64 O, 32 Si, 30 H, Al, 4 C and N in all, on 1.63 nm², which makes 0.61 of the added species per nm².", "definition": "A binding energy is the energy that takes one electron out of that atom's core shell, with the other electrons relaxed and the nuclei held, as in the main line of an X-ray photoelectron spectrum (XPS). It counts from the clean face's vacuum level, with the substrate's own lines held where they are on the clean face, as spectra are aligned in practice. A measured spectrum counts from the sample's Fermi level, and so lies several eV lower, so it's the distances between the lines here, the substrate's included, that compare with one. A shift is this line less the other, so that a positive one is a higher binding energy. Its initial-state part is the change in the depth of the shell's Kohn–Sham level without a hole, and its final-state part is the rest, which is negative where the hole is better screened. Satellites, multiplets and vibrations are left out.", "method": "Plane-wave PAW DFT in VASP 6.6.1, in r²SCAN, HSE06 and PBEsol, all on that one structure, with a cutoff of 450 eV, real-space projectors, Gaussian smearing of 0.05 eV, the Γ point, and the Coulomb kernel cut off across the vacuum. The PAW files are O, Si_GW, H, Al_GW, C and N_GW. Each energy is the difference of two self-consistent total energies, with and without the hole (ΔSCF). The hole is spherical and has no spin, and the rest of the core is frozen. The runs have no spin. The electron leaves the slab. Our own classical correction turns the thin slab, with a hole in every cell, into a thick solid with one hole. It treats the hole as a charge in a layered dielectric (after Komsa and Pasquarello, Phys. Rev. Lett. 110, 095505, 2013), whose permittivity is the slab's own answer to a field in r²SCAN. With a hole the bands' fillings are held, with few or no empty bands, so VASP's warnings of too few bands and of their order are expected. The energy is minimised until a step gains under 3 meV, or for at most 16 steps (twice, if those still gain over 30), in PBEsol from the ground state's orbitals, and then in each other functional from the last one's. That aims at the state which grows out of the ground state, though where the hole pulls an empty level down, electrons can drift into it. Charges are Bader's, from critic2, and count the hole's own. They're only a rough guide to a shift, since a hole makes its atom's basin swell, and the border between two atoms of one element moves easily. So a species' gain of Bader electrons overstates what the hole draws from the slab, most of all where its atom is bonded to the surface. A bond here is a distance within about 0.4 Å of the sum of two covalent radii.", "scale": "The calculation gives only differences, so each functional is made to match one measured line of each element, which no shift depends on: Al 2p3/2 at 72.7 eV from the Fermi level in aluminium (as given by Preobrajenski et al., 2021), with HSE06 made to match r²SCAN on AlCl3 gas instead; N 1s at 405.52 eV in NH3 gas (as given by Jana and Herbert, 2023); C 1s at 290.84 eV in CH4 gas (as given by Wang and Chong, 2025); O 1s at 539.9 eV in H2O gas (as given by Ozaki et al., 2016); Si 2p3/2 at 107.1 eV in SiH4 gas (our estimate from the 107.3 eV that Ozaki et al., 2016 give for Si 2p, which we take for the doublet's centre). ", "known_errors": "Our lab check was on OH, water and small molecules on oxides, half of them on TiO₂. r²SCAN missed 14 measured shifts between two lines of one element in one sample by 0.30 eV on average, or 11% of their mean size (HSE06 by 0.31 eV and PBEsol by 0.29 eV), and by 1.1 at most, and had the right sign in 14 of the 14 of 0.2 eV or more. It missed 4 distances between lines of unlike elements by 0.34 eV on average, or 0.16% (HSE06 by 0.26 eV and PBEsol by 0.53 eV), and by 0.5 at most. That met our own marks. It had no case like this one, with such a species on this sort of substrate, so these values' errors may be larger. The scale of Al is set in a metallic crystal, and carries over to other materials less well. On such scales r²SCAN's binding energies of gases were off from measurements by -0.1 to +0.1 eV for Sn, -1.2 to -0.3 eV for Ti, -1.1 to -0.3 eV for Cr, +0.3 to +0.4 eV for Fe and +0.2 to +0.9 eV for Co (at most 0.3%), and no other element was tested. A distance between such a line and another element's has that error too, and shifts between like compounds should be surer. On the molecules by which we chose the PAW files, r²SCAN's shifts differed on average from those of all-electron PySCF, whose whole core relaxes, by 0.15 eV for Al (6%; 6 molecules; 0.09 eV in the final-state part alone), 0.04 eV for N (1%; 8 molecules; 0.02 eV in the final-state part alone), 0.05 eV for C (1%; 10 molecules; 0.03 eV in the final-state part alone), 0.03 eV for O (2%; 8 molecules; 0.05 eV in the final-state part alone) and 0.18 eV for Si (7%; 6 molecules; 0.11 eV in the final-state part alone). In tests on a few insulators and semiconductors, a line moved by 0.03 eV on average and 0.16 at most with the holes twice as far apart, at the same coverage (21 holes, in PBEsol); by 0.03 eV on average and 0.10 at most with a thicker slab (9 holes, in PBEsol); by 0.01 eV on average and 0.08 at most with a finer k-mesh (15 holes, in PBEsol); by 0.03 eV on average and 0.13 at most with a cutoff of 600 eV and exact projectors (9 holes, in r²SCAN). Between our thin slabs of one compound, the distance of the substrate's own lines from each other varies by up to about 0.4 eV (0.7 in SrTiO₃). No shift of a surface species from a free molecule was checked against measurements, and such a one also has the error of the face's vacuum level. The lines are for this coverage, and include the field of the species in the other cells. In three PBEsol tests outside metals, a quarter of the coverage moved a line by 0.14 to 0.37 eV, or 14 to 27% of the species' change to the vacuum level. A line also depends on its structure: bonds 0.02 Å shorter moved one molecule's Hf 4f by 0.22 eV.", "substrate": {"about": "Its own lines are of a hole on one atom near the clean slab's middle, which is only 4 Å under its outermost atoms, moved by their initial-state shifts to the mean of that element's atoms there.", "binding_energy_eV": {"Si 2p3/2": {"r²SCAN": 108.64, "HSE06": 108.69, "PBEsol": 108.4}, "O 1s": {"r²SCAN": 537.97, "HSE06": 537.95, "PBEsol": 537.94}}, "electronic_permittivity_in_the_slab's_middle_in_r²SCAN": 2.2, "change_of_the_vacuum_level_from_the_clean_face's_in_r²SCAN_eV": -0.61}, "lines": [{"line": "Al 2p3/2", "atom": "Al1", "which_is": "Al in AlH3(NEtMe2), bonded to 3 H and N, and to O of the surface", "atoms_like_it_with_itself": 1, "bond_lengths_ang": {"H": [1.59, 1.6, 1.65], "N": [2.12], "surface O": [2.25]}, "height_over_the_clean_face's_outermost_heavy_atom_ang": 1.4, "binding_energy_eV": {"r²SCAN": 78.55, "HSE06": 78.5, "PBEsol": 78.43}, "shifts": [{"from": "free AlH3(NEtMe2)'s Al bonded to 3 H and N", "eV": {"r²SCAN": 0.13, "HSE06": 0.15, "PBEsol": 0.07}, "initial-state_part_in_r²SCAN_eV": 0.95, "final-state_part_in_r²SCAN_eV": -0.82}], "in_r²SCAN": {"bader_charge_without_and_with_the_hole_e": [2.26, 2.26], "species'_gain_of_bader_electrons_with_the_hole": 0.15, "correction_for_the_hole's_images_already_included_eV": 2.24}}, {"line": "N 1s", "atom": "N2", "which_is": "N in AlH3(NEtMe2), bonded to 3 C and Al", "atoms_like_it_with_itself": 1, "bond_lengths_ang": {"C": [1.47, 1.48, 1.49], "Al": [2.12]}, "height_over_the_clean_face's_outermost_heavy_atom_ang": 3.0, "binding_energy_eV": {"r²SCAN": 405.83, "HSE06": 405.89, "PBEsol": 405.95}, "shifts": [{"from": "free AlH3(NEtMe2)'s N bonded to 3 C and Al", "eV": {"r²SCAN": -0.5, "HSE06": -0.51, "PBEsol": -0.52}, "initial-state_part_in_r²SCAN_eV": 0.09, "final-state_part_in_r²SCAN_eV": -0.59}], "in_r²SCAN": {"bader_charge_without_and_with_the_hole_e": [-1.22, -1.2], "species'_gain_of_bader_electrons_with_the_hole": 0.07, "correction_for_the_hole's_images_already_included_eV": 2.38}}, {"line": "C 1s", "atom": "C3", "which_is": "C in AlH3(NEtMe2), bonded to 2 H, N and C", "atoms_like_it_with_itself": 1, "bond_lengths_ang": {"H": [1.09, 1.1], "N": [1.49], "C": [1.51]}, "height_over_the_clean_face's_outermost_heavy_atom_ang": 2.6, "binding_energy_eV": {"r²SCAN": 291.64, "HSE06": 291.69, "PBEsol": 291.63}, "shifts": [{"from": "free AlH3(NEtMe2)'s C bonded to 2 H, N and C", "eV": {"r²SCAN": -0.42, "HSE06": -0.42, "PBEsol": -0.45}, "initial-state_part_in_r²SCAN_eV": 0.19, "final-state_part_in_r²SCAN_eV": -0.61}], "in_r²SCAN": {"bader_charge_without_and_with_the_hole_e": [0.33, -0.77], "species'_gain_of_bader_electrons_with_the_hole": 0.06, "correction_for_the_hole's_images_already_included_eV": 2.34}}, {"line": "C 1s", "atom": "C4", "which_is": "C in AlH3(NEtMe2), bonded to 3 H and N", "atoms_like_it_with_itself": 2, "bond_lengths_ang": {"H": [1.09, 1.09, 1.1], "N": [1.47]}, "height_over_the_clean_face's_outermost_heavy_atom_ang": 3.6, "binding_energy_eV": {"r²SCAN": 291.67, "HSE06": 291.69, "PBEsol": 291.62}, "shifts": [{"from": "free AlH3(NEtMe2)'s C bonded to 3 H and N", "eV": {"r²SCAN": -0.32, "HSE06": -0.32, "PBEsol": -0.35}, "initial-state_part_in_r²SCAN_eV": 0.19, "final-state_part_in_r²SCAN_eV": -0.51}], "in_r²SCAN": {"bader_charge_without_and_with_the_hole_e": [0.28, -0.78], "species'_gain_of_bader_electrons_with_the_hole": 0.06, "correction_for_the_hole's_images_already_included_eV": 2.41}}, {"line": "C 1s", "atom": "C5", "which_is": "C in AlH3(NEtMe2), bonded to 3 H and C", "atoms_like_it_with_itself": 1, "bond_lengths_ang": {"H": [1.09, 1.09, 1.09], "C": [1.51]}, "height_over_the_clean_face's_outermost_heavy_atom_ang": 1.5, "binding_energy_eV": {"r²SCAN": 290.36, "HSE06": 290.37, "PBEsol": 290.32}, "shifts": [{"from": "free AlH3(NEtMe2)'s C bonded to 3 H and C", "eV": {"r²SCAN": -0.61, "HSE06": -0.61, "PBEsol": -0.65}, "initial-state_part_in_r²SCAN_eV": 0.11, "final-state_part_in_r²SCAN_eV": -0.72}], "in_r²SCAN": {"bader_charge_without_and_with_the_hole_e": [-0.04, -1.12], "species'_gain_of_bader_electrons_with_the_hole": 0.05, "correction_for_the_hole's_images_already_included_eV": 2.26}}, {"line": "O 1s", "atom": "O6", "which_is": "surface O bonded to H and Si, and to Al of the species", "atoms_like_it_with_itself": 1, "bond_lengths_ang": {"H": [0.97], "Si": [1.65], "species Al": [2.25]}, "height_over_the_clean_face's_outermost_heavy_atom_ang": -0.3, "binding_energy_eV": {"r²SCAN": 538.91, "HSE06": 538.88, "PBEsol": 538.82}, "shifts": [{"from": "the substrate's own line", "eV": {"r²SCAN": 0.94, "HSE06": 0.93, "PBEsol": 0.88}, "initial-state_part_in_r²SCAN_eV": 0.73, "final-state_part_in_r²SCAN_eV": 0.21}], "in_r²SCAN": {"bader_charge_without_and_with_the_hole_e": [-1.52, -0.91], "correction_for_the_hole's_images_already_included_eV": 2.08}}], "agreement_of_the_functionals": {"shifts_whose_sign_they_agree_on": 5, "shifts_whose_sign_they_disagree_on": 0, "other_shifts_within_0.1_eV_of_zero_in_one_or_more": 1, "their_mean_span": "0.04 eV, or 9% of the shifts' mean size"}, "clean_face's_top_atoms'_binding_energies_in_r²SCAN_eV": ["O bonded to H and Si, 0.3 Å deep: 538.52", "O bonded to 2 Si, 1.3 Å deep: 538.13", "O bonded to 2 Si, 1.9 Å deep: 538.04", "O bonded to 2 Si, 2.9 Å deep: 537.98"], "structure": {"about": "In Å, with z along the outward normal. The atoms with lines are numbered, and the rest of the species and the slab's nearest atoms follow.", "cell_ang": [[12.857, 0.0, 0.0], [-2.052, 12.692, 0.0], [0.0, 0.0, 23.0]], "atoms": ["Al1 0.00 0.00 0.00", "N2 -1.37 0.32 1.59", "C3 -2.65 0.97 1.20", "C4 -1.61 -0.99 2.21", "C5 -3.45 0.24 0.14", "O6 1.49 -0.29 -1.66", "H 1.25 -0.20 0.97", "H -0.26 1.53 -0.54", "H -0.82 -1.18 -0.67", "C -0.70 1.20 2.57", "H -4.32 0.85 -0.13", "H -3.81 -0.73 0.48", "H -2.86 0.08 -0.76", "H -2.39 1.97 0.85", "H -3.25 1.09 2.11", "H -2.07 -1.66 1.49", "H -0.66 -1.42 2.52", "H -2.26 -0.89 3.09", "H 0.22 0.74 2.91", "H -1.36 1.38 3.43", "H -0.46 2.15 2.10", "H 2.39 -0.13 -1.32", "H -1.48 2.38 -1.16", "H 0.86 2.59 -1.01", "Si 1.39 -0.94 -3.18", "O -2.66 -1.53 -2.75", "O -2.14 2.86 -1.70", "O 1.49 3.30 -1.24", "O 1.96 0.14 -4.23", "O -0.13 -1.34 -3.49", "O 2.25 -2.30 -3.25", "O -1.49 0.83 -3.27", "Si -1.61 -0.73 -3.68", "O -4.26 -3.23 -1.37", "Si -2.32 2.21 -3.18", "O 6.51 1.66 -2.69", "O -3.85 1.82 -3.50", "O 3.93 1.57 -3.15", "O 4.88 -0.06 -1.39", "Si 2.74 1.57 -4.24", "Si -3.93 -2.52 -2.81"]}, "run_times": ["the ground state of a slab in VASP, in PBEsol and then r²SCAN and then HSE06, with its answer to a field (132 atoms): 1,605 s on 16 vCPUs (AMD EPYC).", "a core hole of a slab in VASP, in PBEsol and then r²SCAN and then HSE06, 6 runs (132 atoms): 676 to 974 s each on 16 vCPUs (AMD EPYC, Intel Xeon)."]}